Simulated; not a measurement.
{"formula": "Li4Ag4Au", "space_group": "I4/mmm", "property": "electric field gradients and quadrupole couplings", "method": {"name": "r²SCAN", "program": "dft", "known_error": "These runs use's own PAW data, which differ from the ground state's."}, "notes": ["The gradients are for atoms at rest. Vzz is the tensor's principal value of largest size. A coupling is the size of eQVzz/h, for the isotope's tabulated quadrupole moment Q (Stone, IAEA, INDC(NDS)-0833, 2021).", "Spin–orbit coupling is left out, which can move the gradients at and beside Au. In our tests it moved some heavy elements' by next to nothing, and Bi's in Bi₂Se₃ by over half."], "caution": "Some of these results are doubtful; see the notes after them.", "structure": {"cell": {"a": 8.486, "c": 4}, "sites": [["Li", "8h", 0.338, 0.338, 0], ["Ag", "8i", 0.3298, 0, 0], ["Au", "2a", 0, 0, 0]], "relaxed_in": "r²SCAN", "starting_structure": "a calculated one from the Alexandria database"}, "values": {"sites": {"Li": {"Vzz_1e21_V_per_m2": -0.07, "asymmetry": 0.29, "isotope": "7Li", "quadrupole_coupling_size_MHz": 0.064, "highest_NQR_line_MHz": 0.032}, "Ag": {"Vzz_1e21_V_per_m2": -7.9, "asymmetry": 0.58}, "Au": {"Vzz_1e21_V_per_m2": 26.9, "asymmetry": 0.0, "Vzz_axis": "along c", "isotope": "197Au", "quadrupole_coupling_size_MHz": 356, "highest_NQR_line_MHz": 178}}}, "ground_state": {"method": "r²SCAN", "program": "dft", "energy_above_hull_meV_per_atom": 8, "magnetic_order": "none"}, "notes_on_the_results": {"notes": ["By Löwdin's projections in the DFT code, Au's d orbitals hold 9.81 electrons, and dxy + dx²−y² − (dxz + dyz)/2 − dz² is −0.03, with z along the axis of Vzz. These counts move charge from anions to cations, so they compare only between sites with like neighbours, and to about 0.03 electron. A positive imbalance makes Vzz more positive, but uneven p orbitals, which aren't counted, often outweigh it.", "The gradient at Au is less sure than the known error says. Those of linear gold(I) were 11 to 38% too small, and those of square-planar gold(III) up to 1.9 mm/s off, most of all where the measured one is near zero.", "At Li and Ag, a coarser mesh of k-points may change the gradient by up to a quarter, or by 0.04 × 10²¹ V/m² where it is small."]}, "run_times": {"this_property": ["r²SCAN single point with electric field gradients (9 atoms, 2,880 k-points): 45 s on 4 vCPUs (Intel Xeon).", "r²SCAN single point with electric field gradients on a coarser k-mesh as a check (9 atoms, 1,296 k-points): 12 s on 4 vCPUs (Intel Xeon).", "r²SCAN single point (9 atoms, 648 k-points): 35 s on 4 vCPUs (Intel Xeon).", "Together these used 6.1 vCPU-minutes."]}}